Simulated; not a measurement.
{"formula": "ScWN3", "space_group": "P2_1/m", "property": "point defect", "of": {"defect": "Dy on Sc's site"}, "method": {"name": "HSE06 supercell at one k-point, with the atoms held where r²SCAN left them after a search in PBEsol, and corrected for its size, with the 4f electrons of Dy held in the core, as many as Dy³⁺ has", "program": "VASP 6.6.1, with our DFT code for the band gap and the permittivities, and pydefect 0.10.1 for the correction", "known_error": "This sort of defect wasn't checked systematically, but donors' levels deeper than 0.1 eV were 0.3 eV from measured ones on average, and anion vacancies' 0.5 eV; any level at which the 4f shell of Dy gains or loses an electron is missing, and so is any charge that needs one; it binds localised holes less deeply than our study in r²SCAN, by up to 2 eV in the widest gaps."}, "notes": ["Charges from +2 to −2 were calculated, in a supercell of 80 atoms whose images lie 10.6 Å apart. There, at one mean-value k-point, away from Γ, VASP relaxed 16 defect structures with PBEsol, and then, with r²SCAN, the best at each charge that the defect held. A relaxation stops, often at its first step in the second functional, once it is predicted to gain under 4 meV more in the first or 8 meV in the second, and that gain is counted. One that runs out of steps may have up to 50 meV left. The size correction (after Kumagai and Oba) uses a static permittivity of 14 to 24 by axis.", "The 4f electrons of Dy are held in the core, so any band edge, level or trapping that they would bring is left out.", "An electron that might trap itself beside it wasn't sought. Only the nearest neighbours are listed, so longer bonds may be left out.", "The remaining notes are on the crystal's structure and ground state.", "The gap in r²SCAN is typically 20 to 30% too narrow, by our tests."], "caution": "Some of these results are doubtful; see the notes after them.", "structure": {"cell": {"a": 5.319, "b": 3.466, "c": 7.907, "beta": 107.91}, "sites": [["Sc", "2e", 0.0291, 0.25, 0.3276], ["W", "2e", 0.4823, 0.25, 0.8165], ["N", "2e", 0.2062, 0.25, 0.606], ["N", "2e", 0.6291, 0.25, 0.1129], ["N", "2e", 0.783, 0.25, 0.759]], "relaxed_in": "r²SCAN", "starting_structure": "a calculated one from the Open Quantum Materials Database"}, "values": {"host_band_gap_eV": 2.58, "stable_charges": [1, 0], "transition_levels": [{"charges": "+1/0", "above_valence_band_eV": 0.06, "below_conduction_band_eV": 2.53}]}, "ground_state": {"method": "r²SCAN", "program": "our DFT code", "energy_above_hull_meV_per_atom": 4, "magnetic_order": "none"}, "notes_on_the_results": {"notes": ["VASP then ran HSE06 on two of the defect's structures and on the perfect cell, with the atoms held. Those are the states that were stable in r²SCAN or might become so, and the hybrid hasn't tested any other charge. The valence-band top is the perfect cell's highest level, moved by r²SCAN's step from its k-point to the true top, and the gap of 2.6 eV is HSE06's by our DFT code. These values leave out spin–orbit coupling, which hardly changes the ground state's gap.", "As the Fermi level rises through the gap, the defect's charge goes from +1 to 0. (+1/0) lies 0.06 eV above the valence-band top and 2.53 eV below the conduction-band bottom. No negative state was found to be stable in the gap.", "Counting from the valence-band top, the study from r²SCAN's energies, in the same gap, has (+1/0) at 0.04 eV. That study's energy at a charge of +1 isn't plain r²SCAN's, whose self-interaction tends to spread a carrier. The trapped hole's energy is taken from its orbital, as calculated in the same structure without that carrier.", "At a charge of 0, it has 6 N at 2.22 to 2.42 Å, where Sc had 6 N at 2.11 to 2.29 Å. At a charge of +1, with one unpaired electron and 70% of the atoms' spin on two N and one W, it has 6 N at 2.22 to 2.43 Å, where Sc had 6 N at 2.11 to 2.29 Å.", "At a charge of +1, HSE06 leaves a force of 0.8 eV/Å, net of any in the perfect cell, on an atom, so that state might gain up to some tenths of an eV by relaxing.", "The level (+1/0) lies so near the valence-band top that the charge +1 may not be stable. HSE06 often makes so wide a gap too narrow, by a few tenths of an eV or, in the widest, by over 2 eV, so levels may lie further from one edge or both than is given, and one just inside the true gap may be missed."]}, "run_times": {"this_property": ["Our DFT code, r²SCAN single point (10 atoms, 72 k-points): 7 s on 4 vCPUs (AMD EPYC).", "Our DFT code, HSE06 single point with band energies (10 atoms, 72 k-points, bands at 4 k-points): 72 s on 16 vCPUs (AMD EPYC).", "Our DFT code, r²SCAN single point with band energies (10 atoms, 150 k-points, bands at 4 k-points): 8 s on 4 vCPUs (AMD EPYC).", "Our DFT code, r²SCAN DFPT Γ-point phonons, permittivity and Born charges with their ground state (10 atoms, 120 k-points, further k-points of its own for the field's response): 31 s on 16 vCPUs (AMD EPYC).", "pydefect, finite-size charge corrections, 20 runs: 2 to 4 s each on 4 vCPUs, summing to 50 s.", "Its runs, timed or not, include those on the perfect crystal, and the semilocal search for the defect's structures."]}}